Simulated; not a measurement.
{"formula": "K4I2O9", "space_group": "P6_3/mmc", "property": "band gap", "method": {"name": "HSE06, without phonons or spin–orbit coupling, but for the values that name the coupling", "program": "dft"}, "notes": ["The change that spin–orbit coupling makes to the gap is from HSE06 made self-consistent with it."], "structure": {"cell": {"a": 6.102, "c": 15.942}, "sites": [["K", "2a", 0, 0, 0], ["K", "2b", 0, 0, 0.25], ["K", "4f", "1/3", "2/3", 0.1104], ["I", "4f", "1/3", "2/3", 0.6595], ["O", "6h", 0.5315, 0.063, 0.25], ["O", "12k", 0.1828, 0.3656, 0.6066]], "relaxed_in": "r²SCAN", "starting_structure": "a measured one from the Crystallography Open Database"}, "values": {"band_gap_eV": 4.02, "gap_type": "direct", "valence_top_at": "Γ", "conduction_bottom_at": "Γ", "least_direct_gap_eV": 4.02, "band_gap_with_spin_orbit_eV": 4.03, "least_direct_gap_with_spin_orbit_eV": 4.03}, "ground_state": {"method": "r²SCAN", "program": "dft", "energy_above_hull_meV_per_atom": 0, "band_gap_eV": 2.83, "band_gap_with_spin_orbit_eV": 2.84, "magnetic_order": "none"}, "notes_on_the_results": {"on_the_method": {"known_error": "In our tests on crystals other than halides to which it gave 4 to 6 eV, HSE06 missed 14 measured band gaps by 0.4 eV on average, nearly always too narrow, and 28 edges of absorption by as much, either way."}}, "run_times": {"this_property": ["HSE06 single point with band energies (30 atoms, 32 k-points, bands at 2 k-points): 67 s on 16 vCPUs (AMD EPYC).", "HSE06 single point (30 atoms, 18 k-points): 26 s on 16 vCPUs (AMD EPYC).", "HSE06+SOC single point (30 atoms, 18 k-points): 1.7 min on 32 vCPUs (AMD EPYC).", "Together these used 79 vCPU-minutes."]}}